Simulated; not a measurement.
{"formula": "Cu3Si", "space_group": "P6_3/mmc", "property": "electric field gradients and quadrupole couplings", "method": {"name": "r²SCAN", "program": "dft", "known_error": "In our tests on 74 crystals, 83 quadrupole couplings of various elements lay typically 10% from the measured ones, and within 25% four times in five, though small ones can be far off."}, "notes": ["The gradients are for atoms at rest. Vzz is the tensor's principal value of largest size. A coupling is the size of eQVzz/h, for the isotope's tabulated quadrupole moment Q (Stone, IAEA, INDC(NDS)-0833, 2021). A site's number counts its element's sites in the structure's order."], "caution": "Some of these results are doubtful; see the notes after them.", "values": {"sites": {"Cu1": {"Vzz_1e21_V_per_m2": 0.38, "asymmetry": 0.0, "Vzz_axis": "along c", "isotope": "63Cu", "quadrupole_coupling_size_MHz": 2.04, "highest_NQR_line_MHz": 1.02}, "Cu2": {"Vzz_1e21_V_per_m2": -1.15, "asymmetry": 0.0, "Vzz_axis": "along c (along its bonds to Cu and Si)", "isotope": "63Cu", "quadrupole_coupling_size_MHz": 6.12, "highest_NQR_line_MHz": 3.06}, "Si": {"Vzz_1e21_V_per_m2": -1.4, "asymmetry": 0.0}}}, "structure": {"cell": {"a": 3.996, "c": 7.207}, "sites": [["Cu", "2b", 0, 0, 0.25], ["Cu", "4f", "1/3", "2/3", 0.5806], ["Si", "2c", "1/3", "2/3", 0.25]], "relaxed_in": "r²SCAN", "starting_structure": "a calculated one from the Alexandria database"}, "ground_state": {"method": "r²SCAN", "program": "dft", "energy_above_hull_meV_per_atom": 56, "magnetic_order": "none"}, "notes_on_the_results": {"notes": ["By Löwdin's projections, Cu1's d orbitals hold 9.75 electrons, and dxy + dx²−y² − (dxz + dyz)/2 − dz² is −0.13, with z along the axis of Vzz; Cu2's d orbitals hold 9.75 electrons, and dxy + dx²−y² − (dxz + dyz)/2 − dz² is +0.04, with z along the axis of Vzz. These counts move charge from anions to cations, so they compare only between sites with like neighbours, and to about 0.03 electron. A positive imbalance makes Vzz more positive, but uneven p orbitals, which aren't counted, often outweigh it.", "At Si, a coarser mesh of k-points may change the gradient by up to a quarter, or by 0.04 × 10²¹ V/m² where it is small.", "The remaining notes are on the crystal's structure and ground state.", "Another structure of this formula, one built by analogy in space group Pmmn, lies 44 meV per atom below the crystal."]}, "run_times": {"this_property": ["r²SCAN single point with electric field gradients (8 atoms, 5,292 k-points): 12 s on 16 vCPUs (AMD EPYC).", "r²SCAN single point with electric field gradients (8 atoms, 2,304 k-points): 20 s on 4 vCPUs (AMD EPYC).", "r²SCAN single point (8 atoms, 1,008 k-points): 17 s on 4 vCPUs (AMD EPYC).", "Together these used 5.7 vCPU-minutes."]}}